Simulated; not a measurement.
{"series": "on α-cristobalite SiO₂(101) with 4.9 single silanols per nm²: first a precursor of Si binds at O–H and loses Cl as HCl; and in this step H₂O replaces the grafted group's Cl with OH, releasing HCl, helped by one NH₃ from the gas, which leaves bound to the hydrogen halide", "what_changes": "the rest of the precursor", "about": "These values are gathered from the members' own records, and the series may have further members that aren't given here. A pair of members is compared in the methods that have both. The methods disagree on it if two put it in opposite orders, each by more than any stated margin, and it's otherwise too close to tell if one is within that margin. Signs are counted likewise. A percentage is null where the mean size is within the margin. Agreement between methods doesn't show that they're right.", "quantities": [{"quantity": "the adsorption energy, in eV", "methods_and_checks": ["Plane-wave PAW DFT on slabs in VASP 6.6.1, with no zero-point terms. A learned potential proposed the structures, r²SCAN+rVV10 converged them, and any other method is a single point on those. This sort of step missed our check against measurements. Against 4 measured apparent activation energies, of silanes with silica's OH and of water with Al–CH₃, with zero-point terms added, r²SCAN+rVV10 was off by 0.27 eV on average (31% of their mean size), and too low in 2. On the same structures the error was 0.26 eV (30%) in HSE06-D3(BJ), 0.28 eV (33%) in rev-vdW-DF2, 0.48 eV (56%) in RPBE. Of 5 differences over 0.3 eV between those cases, r²SCAN+rVV10 had the right sign in 3, and was off by 0.45 eV (55%) on average. One reference was measured in supercritical CO₂, and one is our slope through two measured rates. No barrier of a metal precursor, or on a nitride, was checked. As a rough test of energies, one molecule's ligand exchanges in r²SCAN+rVV10 released this share of a whole cycle's measured heat, which includes the film's condensation: 72% for Al₂O₃. These checks, and any counts of repeated searches, are from calculations in our DFT code, another code. On our DFT code's structures for 81 cases, VASP's barriers and energies differed from that code's by a mean 0.016 eV in r²SCAN+rVV10 (1.4% of their mean size), by 0.009 eV or less in HSE06-D3(BJ) and RPBE (under 1%), and by 0.031 eV in rev-vdW-DF2 (3%). In the 38 quickest of 64 cases that were repeated whole, r²SCAN+rVV10's values differed by a median 0.013 eV (1%). But three of those searches ended with another path or site, and had values up to fourfold, or 1.5 eV, apart. RPBE has no dispersion term, so can put a state that dispersion binds, as it does a large adsorbed molecule, far too high. The methods' agreement is therefore also counted without it. A value “on a cluster” is a hybrid's on the slab, corrected to the named method on a cluster that is cut from it, and so isn't independent of that hybrid's."], "members": [{"member": "SiCl₄", "r²SCAN+rVV10": -1.37, "CCSD(T) on a cluster": -1.26, "HSE06-D3(BJ)": -1.34, "rev-vdW-DF2": -1.3, "RPBE": -0.76, "ωB97M-V on a cluster": -1.28}, {"member": "SiMeCl₃", "note": "Its own record lists a doubt. Its path starts with one bond already parted, for which no saddle was located.", "r²SCAN+rVV10": -1.38, "CCSD(T) on a cluster": -1.18, "HSE06-D3(BJ)": -1.27, "rev-vdW-DF2": -1.28, "RPBE": -0.5, "ωB97M-V on a cluster": -1.2}, {"member": "Si₂Cl₆", "r²SCAN+rVV10": -1.31, "CCSD(T) on a cluster": -1.2, "HSE06-D3(BJ)": -1.26, "rev-vdW-DF2": -1.23, "RPBE": -0.68, "ωB97M-V on a cluster": -1.22}], "agreement": {"margin": 0.03, "all methods but CCSD(T) on a cluster and RPBE and ωB97M-V on a cluster": {"on_each_member's_sign": {"agree": 3, "disagree": 0}, "on_each_pair's_order": {"agree": 1, "disagree": 0, "too_close_to_tell": 2}}, "all methods": {"on_each_member's_sign": {"agree": 3, "disagree": 0}, "on_each_pair's_order": {"agree": 1, "disagree": 1, "too_close_to_tell": 1}}, "HSE06-D3(BJ) against r²SCAN+rVV10": {"on_each_member's_sign": {"agree": 3, "disagree": 0}, "on_each_pair's_order": {"agree": 1, "disagree": 0, "too_close_to_tell": 2}, "mean_difference": 0.0633, "mean_absolute_difference_as_percent_of_the_mean_size": 4.7, "mean_absolute_difference_in_changes_between_members_as_percent_of_their_mean_size": 114.3}, "rev-vdW-DF2 against r²SCAN+rVV10": {"on_each_member's_sign": {"agree": 3, "disagree": 0}, "on_each_pair's_order": {"agree": 2, "disagree": 0, "too_close_to_tell": 1}, "mean_difference": 0.0833, "mean_absolute_difference_as_percent_of_the_mean_size": 6.2, "mean_absolute_difference_in_changes_between_members_as_percent_of_their_mean_size": 42.9}, "CCSD(T) on a cluster against r²SCAN+rVV10": {"on_each_member's_sign": {"agree": 3, "disagree": 0}, "on_each_pair's_order": {"agree": 1, "disagree": 0, "too_close_to_tell": 2}, "mean_difference": 0.14, "mean_absolute_difference_as_percent_of_the_mean_size": 10.3, "mean_absolute_difference_in_changes_between_members_as_percent_of_their_mean_size": 128.6}, "RPBE against r²SCAN+rVV10": {"on_each_member's_sign": {"agree": 3, "disagree": 0}, "on_each_pair's_order": {"agree": 1, "disagree": 1, "too_close_to_tell": 1}, "mean_difference": 0.707, "mean_absolute_difference_as_percent_of_the_mean_size": 52.2, "mean_absolute_difference_in_changes_between_members_as_percent_of_their_mean_size": 385.7}, "ωB97M-V on a cluster against r²SCAN+rVV10": {"on_each_member's_sign": {"agree": 3, "disagree": 0}, "on_each_pair's_order": {"agree": 1, "disagree": 0, "too_close_to_tell": 2}, "mean_difference": 0.12, "mean_absolute_difference_as_percent_of_the_mean_size": 8.9, "mean_absolute_difference_in_changes_between_members_as_percent_of_their_mean_size": 128.6}}}, {"quantity": "the reaction energy, in eV", "methods_and_checks": ["Plane-wave PAW DFT on slabs in VASP 6.6.1, with no zero-point terms. A learned potential proposed the structures, r²SCAN+rVV10 converged them, and any other method is a single point on those. This sort of step missed our check against measurements. Against 4 measured apparent activation energies, of silanes with silica's OH and of water with Al–CH₃, with zero-point terms added, r²SCAN+rVV10 was off by 0.27 eV on average (31% of their mean size), and too low in 2. On the same structures the error was 0.26 eV (30%) in HSE06-D3(BJ), 0.28 eV (33%) in rev-vdW-DF2, 0.48 eV (56%) in RPBE. Of 5 differences over 0.3 eV between those cases, r²SCAN+rVV10 had the right sign in 3, and was off by 0.45 eV (55%) on average. One reference was measured in supercritical CO₂, and one is our slope through two measured rates. No barrier of a metal precursor, or on a nitride, was checked. As a rough test of energies, one molecule's ligand exchanges in r²SCAN+rVV10 released this share of a whole cycle's measured heat, which includes the film's condensation: 72% for Al₂O₃. These checks, and any counts of repeated searches, are from calculations in our DFT code, another code. On our DFT code's structures for 81 cases, VASP's barriers and energies differed from that code's by a mean 0.016 eV in r²SCAN+rVV10 (1.4% of their mean size), by 0.009 eV or less in HSE06-D3(BJ) and RPBE (under 1%), and by 0.031 eV in rev-vdW-DF2 (3%). In the 38 quickest of 64 cases that were repeated whole, r²SCAN+rVV10's values differed by a median 0.013 eV (1%). But three of those searches ended with another path or site, and had values up to fourfold, or 1.5 eV, apart. RPBE has no dispersion term, so can put a state that dispersion binds, as it does a large adsorbed molecule, far too high. The methods' agreement is therefore also counted without it. A value “on a cluster” is a hybrid's on the slab, corrected to the named method on a cluster that is cut from it, and so isn't independent of that hybrid's."], "members": [{"member": "SiCl₄", "r²SCAN+rVV10": -0.97, "HSE06-D3(BJ)": -0.86, "rev-vdW-DF2": -0.87, "RPBE": -0.7}, {"member": "SiMeCl₃", "note": "Its own record lists a doubt.", "r²SCAN+rVV10": -0.85, "HSE06-D3(BJ)": -0.71, "rev-vdW-DF2": -0.76, "RPBE": -0.56}, {"member": "Si₂Cl₆", "note": "In RPBE another of its products lies lower.", "r²SCAN+rVV10": -0.79, "HSE06-D3(BJ)": -0.7, "rev-vdW-DF2": -0.7, "RPBE": -0.5}], "agreement": {"margin": 0.03, "all methods but RPBE": {"on_each_member's_sign": {"agree": 3, "disagree": 0}, "on_each_pair's_order": {"agree": 2, "disagree": 0, "too_close_to_tell": 1}}, "all methods": {"on_each_member's_sign": {"agree": 3, "disagree": 0}, "on_each_pair's_order": {"agree": 2, "disagree": 0, "too_close_to_tell": 1}}, "HSE06-D3(BJ) against r²SCAN+rVV10": {"on_each_member's_sign": {"agree": 3, "disagree": 0}, "on_each_pair's_order": {"agree": 2, "disagree": 0, "too_close_to_tell": 1}, "mean_difference": 0.113, "mean_absolute_difference_as_percent_of_the_mean_size": 13.0, "mean_absolute_difference_in_changes_between_members_as_percent_of_their_mean_size": 27.8}, "rev-vdW-DF2 against r²SCAN+rVV10": {"on_each_member's_sign": {"agree": 3, "disagree": 0}, "on_each_pair's_order": {"agree": 3, "disagree": 0}, "mean_difference": 0.0933, "mean_absolute_difference_as_percent_of_the_mean_size": 10.7, "mean_absolute_difference_in_changes_between_members_as_percent_of_their_mean_size": 5.6}, "RPBE against r²SCAN+rVV10": {"on_each_member's_sign": {"agree": 3, "disagree": 0}, "on_each_pair's_order": {"agree": 3, "disagree": 0}, "mean_difference": 0.283, "mean_absolute_difference_as_percent_of_the_mean_size": 32.6, "mean_absolute_difference_in_changes_between_members_as_percent_of_their_mean_size": 11.1}}}]}